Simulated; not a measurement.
{"series": "Exchange of NMe2 in Sn(iPr)(NMe2)3 with a co-reactant, in the gas", "what_changes": "the co-reactant", "about": "These values are gathered from the members' own records, and the series may have further members that aren't given here. A pair of members is compared in the methods that have both. The methods disagree on it if two put it in opposite orders, each by more than any stated margin, and it's otherwise too close to tell if one is within that margin. Signs are counted likewise. A percentage is null where the mean size is within the margin. Agreement between methods doesn't show that they're right.", "quantities": [{"quantity": "the reaction's enthalpy at 298 K, in kJ/mol", "methods_and_checks": ["Single points, in Gaussian bases, on PBE0-D3(BJ) structures, with shared vibrational and spin–orbit terms. CCSD(T) is in a triple-zeta basis, with MP2's correction to quadruple zeta. A member may never have been made. The check that follows covers only the members that are marked as within it. On 30 measured exchange enthalpies (nearly all the mean, per ligand, of replacing all of a centre's halides, methyls or hydrides with HF or water), ωB97M-V is off by a mean of 5 kJ/mol (11%), and passes the marks that were set beforehand."], "members": [{"member": "HF, which leaves F on the centre and gives H–NMe2", "ωB97M-V": -70.8, "PBE0-D3(BJ)": -68.5, "r²SCAN-D4": -78.7, "ωB97M(2)": -69.3, "CCSD(T)": -61.1}, {"member": "NH3, which leaves NH2 on the centre and gives H–NMe2", "ωB97M-V": 2.7, "PBE0-D3(BJ)": 2.1, "r²SCAN-D4": 1.5, "ωB97M(2)": 3.3, "CCSD(T)": 4.4}, {"member": "H2O, which leaves OH on the centre and gives H–NMe2", "ωB97M-V": -27.0, "PBE0-D3(BJ)": -25.9, "r²SCAN-D4": -32.3, "ωB97M(2)": -27.4, "CCSD(T)": -23.0}], "agreement": {"margin": 4.0, "all methods": {"on_each_member's_sign": {"agree": 2, "disagree": 0, "too_close_to_tell": 1}, "on_each_pair's_order": {"agree": 3, "disagree": 0}}, "PBE0-D3(BJ) against ωB97M-V": {"on_each_member's_sign": {"agree": 2, "disagree": 0, "too_close_to_tell": 1}, "on_each_pair's_order": {"agree": 3, "disagree": 0}, "mean_difference": 0.933, "mean_absolute_difference_as_percent_of_the_mean_size": 4.0, "mean_absolute_difference_in_changes_between_members_as_percent_of_their_mean_size": 3.9}, "r²SCAN-D4 against ωB97M-V": {"on_each_member's_sign": {"agree": 2, "disagree": 0, "too_close_to_tell": 1}, "on_each_pair's_order": {"agree": 3, "disagree": 0}, "mean_difference": -4.8, "mean_absolute_difference_as_percent_of_the_mean_size": 14.3, "mean_absolute_difference_in_changes_between_members_as_percent_of_their_mean_size": 9.1}, "ωB97M(2) against ωB97M-V": {"on_each_member's_sign": {"agree": 2, "disagree": 0, "too_close_to_tell": 1}, "on_each_pair's_order": {"agree": 3, "disagree": 0}, "mean_difference": 0.567, "mean_absolute_difference_as_percent_of_the_mean_size": 2.5, "mean_absolute_difference_in_changes_between_members_as_percent_of_their_mean_size": 2.6}, "CCSD(T) against ωB97M-V": {"on_each_member's_sign": {"agree": 2, "disagree": 0, "too_close_to_tell": 1}, "on_each_pair's_order": {"agree": 3, "disagree": 0}, "mean_difference": 5.13, "mean_absolute_difference_as_percent_of_the_mean_size": 15.3, "mean_absolute_difference_in_changes_between_members_as_percent_of_their_mean_size": 10.9}}}, {"quantity": "the saddle point's enthalpy over the separate reactants at 298 K, in kJ/mol", "methods_and_checks": ["Single points, in Gaussian bases, on PBE0-D3(BJ) structures, with shared vibrational and spin–orbit terms. CCSD(T) is in a triple-zeta basis, with MP2's correction to quadruple zeta. A member may never have been made. The check that follows covers only the members that are marked as within it. A check on 9 measured activation energies (of β-hydride elimination from alkyls of B, Al and Ga, and of the decay of SiH4, Si2H6 and GeH4) missed its marks, as only 5 gave a saddle in PBE0. With ωB97M-V added for such saddles, 9 of the same cases give one, and ωB97M-V is off by a mean of 10 kJ/mol (6.3%), and most on Si2H6, whose saddle lies under its products. Its changes between like molecules are 83% off, and too few are clear for a verdict. Any complex of the two reactants isn't calculated here. Where a Lewis acid meets a base such as NH3 or H2O, the barrier from their complex can be higher by 100 kJ/mol or more."], "members": [{"member": "HF, which leaves F on the centre and gives H–NMe2", "note": "The saddle lies below the separate reactants, which first bind to each other.", "ωB97M-V": -62.8, "PBE0-D3(BJ)": -66.4, "r²SCAN-D4": -76.0, "ωB97M(2)": -60.5, "CCSD(T)": -56.5}, {"member": "NH3, which leaves NH2 on the centre and gives H–NMe2", "ωB97M-V": 48.0, "PBE0-D3(BJ)": 37.1, "r²SCAN-D4": 29.9, "ωB97M(2)": 49.4, "CCSD(T)": 48.7}, {"member": "H2O, which leaves OH on the centre and gives H–NMe2", "note": "The saddle lies below the separate reactants, which first bind to each other.", "ωB97M-V": -0.7, "PBE0-D3(BJ)": -5.7, "r²SCAN-D4": -16.9, "ωB97M(2)": 1.0, "CCSD(T)": 2.7}], "agreement": {"margin": 4.0, "all methods": {"on_each_member's_sign": {"agree": 2, "disagree": 0, "too_close_to_tell": 1}, "on_each_pair's_order": {"agree": 3, "disagree": 0}}, "PBE0-D3(BJ) against ωB97M-V": {"on_each_member's_sign": {"agree": 2, "disagree": 0, "too_close_to_tell": 1}, "on_each_pair's_order": {"agree": 3, "disagree": 0}, "mean_difference": -6.5, "mean_absolute_difference_as_percent_of_the_mean_size": 17.5, "mean_absolute_difference_in_changes_between_members_as_percent_of_their_mean_size": 6.6}, "r²SCAN-D4 against ωB97M-V": {"on_each_member's_sign": {"agree": 2, "disagree": 0, "too_close_to_tell": 1}, "on_each_pair's_order": {"agree": 3, "disagree": 0}, "mean_difference": -15.8, "mean_absolute_difference_as_percent_of_the_mean_size": 42.6, "mean_absolute_difference_in_changes_between_members_as_percent_of_their_mean_size": 4.4}, "ωB97M(2) against ωB97M-V": {"on_each_member's_sign": {"agree": 2, "disagree": 0, "too_close_to_tell": 1}, "on_each_pair's_order": {"agree": 3, "disagree": 0}, "mean_difference": 1.8, "mean_absolute_difference_as_percent_of_the_mean_size": 4.8, "mean_absolute_difference_in_changes_between_members_as_percent_of_their_mean_size": 0.8}, "CCSD(T) against ωB97M-V": {"on_each_member's_sign": {"agree": 2, "disagree": 0, "too_close_to_tell": 1}, "on_each_pair's_order": {"agree": 3, "disagree": 0}, "mean_difference": 3.47, "mean_absolute_difference_as_percent_of_the_mean_size": 9.3, "mean_absolute_difference_in_changes_between_members_as_percent_of_their_mean_size": 5.1}}}]}